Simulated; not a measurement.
{"formula": "CaP2O6", "space_group": "Cc", "property": "orbital make-up of the electronic states", "method": {"name": "r²SCAN, with Löwdin's projections of the states", "program": "our DFT code", "known_error": "In our tests on 61 crystals, our DFT code and VASP agreed within 0.05 eV on a centre and 1 point on a share nine times in ten, but another choice of orbitals often changes a share by 10 to 60% of itself, and typically moves a centre by 0.1 eV, or by 0.3 for an early metal's d and 0.7 for a metal's p."}, "notes": ["Our DFT code projects the states on free atoms' orbitals, made orthogonal by Löwdin's method, and our own script averages over energy, so counts and shares are approximate.", "A shell's centre is the mean energy of the middle 80% of its filled states, over all its element's atoms, and its marks are the means around their 10% and 90% points. Its count includes its share of the bonds, so a formally empty shell has one too.", "Energies are from the valence-band top, and states are counted down to −12 eV. A shell may have gaps between its marks, so its centre is a mean and needn't be a level. Weight in a distant band can pull a mark far out, and the centre too.", "The shares of the highest filled and the lowest empty state are means over any states that are degenerate with them. Those within 0.3 eV can differ, since a flatter band nearby can outweigh that state.", "The empty d shell of Ca is projected on for the shares, and not for the counts.", "The d shell of Ca is wide enough to take in part of the neighbours' states, so its weight in the filled states can be too high.", "The remaining notes are on the crystal's structure and ground state.", "A real form can lie above another if it is made at high pressure or temperature. DFT can also misrank two forms, as r²SCAN puts rutile above anatase, and hcp Co above bcc.", "The gap in r²SCAN is typically 20 to 30% too narrow, by our tests."], "caution": "Some of these results are doubtful; see the notes after them.", "structure": {"cell": {"a": 13.694, "b": 20.015, "c": 6.757, "beta": 94.62}, "sites": [["Ca", "4a", 0, 0.0526, 0], ["Ca", "4a", -0.0005, 0.432, 0.508], ["Ca", "4a", 0.2429, 0.3096, 0.5157], ["Ca", "4a", 0.2569, 0.1919, 0.9923], ["P", "4a", 0.0733, 0.2939, 0.1738], ["P", "4a", 0.0854, 0.1681, 0.6642], ["P", "4a", 0.1696, 0.0703, 0.3736], ["P", "4a", 0.1854, 0.4452, 0.8353], ["P", "4a", 0.3173, 0.445, 0.1964], ["P", "4a", 0.3497, 0.0674, 0.6288], ["P", "4a", 0.4196, 0.1774, 0.3646], ["P", "4a", 0.4368, 0.3131, 0.8367], ["O", "4a", 0.0163, 0.2299, 0.2362], ["O", "4a", 0.0295, 0.3059, 0.951], ["O", "4a", 0.0558, 0.3516, 0.3047], ["O", "4a", 0.0768, 0.146, 0.873], ["O", "4a", 0.1029, 0.0159, 0.2922], ["O", "4a", 0.109, 0.4895, 0.9065], ["O", "4a", 0.1126, 0.1048, 0.5414], ["O", "4a", 0.1565, 0.2236, 0.6451], ["O", "4a", 0.1522, 0.3902, 0.6963], ["O", "4a", 0.1785, 0.2745, 0.1696], ["O", "4a", 0.2069, 0.1196, 0.2351], ["O", "4a", 0.2505, 0.4124, 0.0183], ["O", "4a", 0.2586, 0.0347, 0.502], ["O", "4a", 0.2658, 0.4856, 0.7288], ["O", "4a", 0.3183, 0.1124, 0.7867], ["O", "4a", 0.3172, 0.4007, 0.3732], ["O", "4a", 0.3396, 0.2787, 0.8297], ["O", "4a", 0.3515, 0.2301, 0.4209], ["O", "4a", 0.4037, 0.1073, 0.4674], ["O", "4a", 0.4174, 0.0121, 0.6981], ["O", "4a", 0.4175, 0.4629, 0.1406], ["O", "4a", 0.4217, 0.1623, 0.1483], ["O", "4a", 0.4393, 0.3802, 0.745], ["O", "4a", 0.4789, 0.3134, 0.0656]], "relaxed_in": "r²SCAN", "starting_structure": "a measured one from the Crystallography Open Database"}, "values": {"filled_shells": {"P 3p": {"electrons_per_atom": 1.1, "centre_eV": -5.52, "lower_mark_eV": -10.1, "upper_mark_eV": -1.8}, "O 2p": {"electrons_per_atom": 5.1, "centre_eV": -2.62, "lower_mark_eV": -6.8, "upper_mark_eV": -0.4}}, "shares_within_0.3_eV_of_the_valence_band_top_percent": {"O 2p": 97, "Ca 3d": 1, "P 3p": 1, "the rest": 2}, "shares_within_0.3_eV_of_the_conduction_band_bottom_percent": {"O 2p": 4, "Ca 3d": 3, "P 3p": 1, "the rest": 92}, "shares_of_the_highest_filled_state_percent": {"O 2p": 98, "Ca 3d": 1, "the rest": 1}, "shares_of_the_lowest_empty_state_percent": {"O 2p": 3, "Ca 3d": 2, "P 3p": 1, "the rest": 94}}, "ground_state": {"method": "r²SCAN", "program": "our DFT code", "energy_above_hull_meV_per_atom": 18, "magnetic_order": "none"}, "notes_on_the_results": {"notes": ["What a shell has below the lowest energy that is counted, as in the 2s bands of N, O and F, is left out, so its count can be short. That limit may run through a band here, so the marks and centres of P 3p may depend on it.", "The rest of the states lies in shells that aren't named, such as most elements' outer s, or in no orbital, as between the atoms. At the conduction-band bottom it is so large that the named shells are a poor description. Most metals' empty p shells aren't projected on, so their neighbours' counts and shares take in part of that weight.", "The remaining notes are on the crystal's structure and ground state.", "The crystal lies 18 meV per atom above another structure of this formula, a measured one (COD 4000621) in space group Cc too but with its atoms arranged differently."]}, "run_times": {"this_property": ["Our DFT code, r²SCAN single point with density of states, 2 runs (72 atoms, 36 k-points, 225-point k-mesh for the density of states): 11 min each on 16 vCPUs (AMD EPYC).", "Of these, the runs added for the analysis of the shells (methods run: r²SCAN) used 2.9 vCPU-hours.", "Of these, the runs added for the analysis of the band edges (methods run: r²SCAN) used 2.9 vCPU-hours.", "A calculation may also rest on runs that weren't added for it."]}}